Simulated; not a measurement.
{"formula": "Cs2MnS2", "space_group": "Ibam", "property": "band gap", "method": {"name": "HSE06, without phonons or spin–orbit coupling", "program": "dft", "known_error": "In our tests on eight chalcogenides of divalent manganese, HSE06 missed the measured gap by 0.3 eV on average, and was about 1 eV too narrow in the one oxide."}, "notes": ["HSE06's band edges were sought on its k-mesh, at points where the ground state's bands lie at or near their edges, and where its own levels pointed to a narrower gap. So a place that symmetry doesn't fix is usually taken from those bands, and is only rough.", "Excitations within a partly filled d shell can absorb light far below this gap.", "Coordinates of k are in the reciprocal axes of the conventional cell.", "The remaining notes are on the crystal's structure and ground state.", "r²SCAN+rVV10 can choose the wrong magnetic order, or give one to a crystal that really has none."], "values": {"band_gap_eV": 3.53, "gap_type": "indirect", "valence_top_at": "near k = (0, 0, 0.44)", "conduction_bottom_at": "Γ", "least_direct_gap_eV": 3.75, "least_direct_gap_at": "Γ"}, "structure": {"cell": {"a": 7.318, "b": 13.806, "c": 6.317}, "sites": [["Cs", "8j", 0.1588, 0.3492, 0], ["Mn", "4a", 0, 0, 0.25], ["S", "8j", 0.1763, 0.0945, 0]], "relaxed_in": "r²SCAN+rVV10", "starting_structure": "a calculated one from the Materials Project"}, "ground_state": {"method": "r²SCAN+rVV10", "program": "dft", "energy_above_hull_meV_per_atom": 0, "band_gap_eV": 2.55, "magnetic_order": "antiferromagnetic"}, "run_times": {"this_property": ["HSE06 single point with band energies (10 atoms, 32 k-points, bands at 5 k-points, spin-polarised): 54 s on 16 vCPUs (AMD EPYC)."]}}